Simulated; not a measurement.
{"formula": "K3Sr2UTe6", "space_group": "C2/m", "property": "magnetic ordering temperature, exchange couplings and magnons", "method": {"name": "r²SCAN+rVV10 fit to collinear orders' energies, with a classical Monte Carlo", "program": "The DFT code and UppASD 6.0.2", "known_error": "Our tests had too few crystals with such spins to give its error."}, "notes": ["These values belong to the calculated collinear order, which may well not be the real one, and another order would have others.", "The couplings are from the energies of collinear orders, with the relaxed crystal held. 10 runs were made, in cells of up to 24 atoms. The k-meshes have 12 to 18 points.", "The Curie–Weiss temperature is much rougher than an ordering temperature, and can have the wrong sign where couplings compete.", "With the same couplings, quantum spins S would have mean-field and Curie–Weiss temperatures (S + 1)/S times as large as these classical ones.", "The remaining notes are on the crystal's structure and ground state.", "A partly filled 5f shell has several states in r²SCAN, and a calculation can end in one that is up to 0.1 eV per atom above the lowest, with another gap and another ranking of the magnetic orders.", "The ground state's moments on uranium are the spins alone, without the orbital moments that spin–orbit coupling brings. The real moments on uranium, and their order, may be quite different, or they may vanish.", "With moments on an open 5f shell, the gap in r²SCAN+rVV10 was typically one to two thirds of HSE06's in our tests, both without spin–orbit coupling, which may narrow them.", "r²SCAN+rVV10 can choose the wrong magnetic order, or give one to a crystal that really has none."], "caution": "Some of these results are doubtful; see the notes after them.", "values": {"neel_temperature_K": null}, "structure": {"cell": {"a": 8.08, "b": 13.975, "c": 8.478, "beta": 108.58}, "sites": [["K", "2a", 0, 0, 0], ["K", "4g", 0, 0.3253, 0], ["Sr", "4h", 0, 0.1656, 0.5], ["U", "2d", 0, 0.5, 0.5], ["Te", "4i", 0.2696, 0, 0.719], ["Te", "8j", 0.2254, 0.3467, 0.7171]], "relaxed_in": "r²SCAN+rVV10", "starting_structure": "a calculated one from the Alexandria database"}, "ground_state": {"method": "r²SCAN+rVV10", "program": "dft", "energy_above_hull_meV_per_atom": 0, "magnetic_order": "antiferromagnetic"}, "notes_on_the_results": {"notes": ["The fit is too poor for any of the figures below to be given as a value. Such a misfit comes from couplings of more than two spins, from orbitals that are filled differently in different orders, or from longer couplings than could be fitted.", "They are fitted to E = −Σ J e·e over pairs of unit vectors, so a positive J favours parallel spins. There are 3 couplings, out to 8.5 Å, which take in those of longer bonds. The fit misses the energies by 1.0 meV per spin, where those energies span 8.9 meV per spin. The spins are U 1.0 μB, as their shares of the net moment when all are parallel. Spin–orbit coupling is left out, and the functional describes the f moments of U badly, so what follows may be far from the truth.", "The chief couplings in meV, each with the first atom's number of such neighbours and how their spins lie: U–U −1.62 (4 at 8.07 Å, opposed), −1.60 (2 at 8.07 Å, parallel), −1.03 (2 at 8.48 Å, opposed).", "All of one atom's couplings add up to: U +5.36 meV. In such a sum each counts as positive where it favours this order. In the model, parallel spins lie 8.6 meV per spin above this order, with the structure held.", "Cooled in UppASD, the model ends in a spiral or canted state, 0.78 meV per spin below this order. That gain is 22.5% of the cooled state's energy. In that state the U–U pairs at 8.07 Å that are parallel in this order have a mean cosine of −0.50, and the U–U pairs at 8.07 Å that are opposed in this order have a mean cosine of −0.50. The gain is under twice what the fit misses its own energies by, so it doesn't show which state is really lower.", "In a classical Monte Carlo (UppASD) the cooled state orders at 15 K, against 27 K in mean field. That state isn't the collinear order that was calculated. The order's stiffness depends on distant couplings, which stand in for all longer ones, so the Monte Carlo's figure is rough. The Curie–Weiss temperature is −45 K for these classical spins."]}, "run_times": {"this_property": ["r²SCAN+rVV10 single point, 10 runs (24 atoms, spin-polarised): from 9 s (12 k-points) to 22 s (18 k-points) on 16 vCPUs, summing to 2.6 min.", "UppASD, classical Heisenberg Monte Carlo temperature scan with the model's ground state (2 spins and 8 couplings per cell, supercells of some thousands of spins): 25 s on 16 vCPUs (AMD EPYC).", "Together these used 48 vCPU-minutes."]}}